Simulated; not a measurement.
{"formula": "Mg12RhZn6", "space_group": "R-3", "property": "Bader charges", "method": {"name": "r²SCAN, with Bader's analysis of the density", "program": "our DFT code", "known_error": "In our tests on over 100 crystals, our DFT code's and VASP's mean charges of an element differed by 0.01 e in the median, and by about 0.3 e at most, in perchlorates, where our DFT code's match a calculation with all the electrons."}, "notes": ["A Bader charge is not an oxidation state: in a salt it's usually smaller, and in an alloy it also counts how the atoms share the space.", "Our own script averages the atoms' charges, and gives any maximum of the density on a bond between two like atoms of a non-metal or metalloid to those atoms.", "Electrons between the atoms, as in an electride, count as an atom's unless the density has a maximum there."], "values": {"mean_charges_e": {"Mg": 1.32, "Rh": -2.79, "Zn": -2.18}, "mean_basin_volumes_Å3": {"Mg": 8.9, "Rh": 34.7, "Zn": 35.5}}, "structure": {"cell": {"a": 9.822, "c": 12.711}, "sites": [["Mg", "18f", 0.0238, 0.1836, 0.8265], ["Mg", "18f", 0.058, 0.8474, 0.4081], ["Rh", "3a", 0, 0, 0], ["Zn", "18f", 0.0387, 0.4353, 0.7042]], "relaxed_in": "r²SCAN", "starting_structure": "a calculated one from the Alexandria database"}, "ground_state": {"method": "r²SCAN", "program": "our DFT code", "energy_above_hull_meV_per_atom": 47, "magnetic_order": "none"}, "run_times": {"this_property": ["Our DFT code, r²SCAN single point with Bader charges (19 atoms, 250 k-points): 12 s on 16 vCPUs (AMD EPYC)."]}}